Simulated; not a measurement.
{"formula": "La2Ir2Pt2P3", "space_group": "I-4m2", "property": "plasma frequency and Fermi velocity", "method": {"name": "r²SCAN", "program": "The DFT code and BoltzTraP2 26.3.1", "known_error": "In our tests on 28 metals, its plasma frequencies missed the measured ones by 13% in the median and were mostly too high, most of all in the magnets Fe and FeSn, at 1.7 and 2.6 times the measured."}, "notes": ["BoltzTraP2 interpolated the bands from 157 irreducible k-points. The sums over the Fermi surface are at 300 K, without spin–orbit coupling. The plasma frequency is Drude's, unscreened. All electrons are taken to have one mean free path λ, which isn't calculated. Correlations that make electrons heavier are left out."], "structure": {"cell": {"a": 4.11, "c": 19.513}, "sites": [["La", "4e", 0, 0, 0.1272], ["Ir", "4f", 0, 0.5, 0.501], ["Pt", "4e", 0, 0, 0.3073], ["P", "2c", 0, 0.5, 0.25], ["P", "4e", 0, 0, 0.4293]], "relaxed_in": "r²SCAN", "starting_structure": "a calculated one, made by putting other elements into a structure from the Materials Project or the Crystallography Open Database and relaxing it with the learned potential PET-OMat"}, "values": {"plasma_frequency_eV": 2.65, "rms_fermi_velocity_1e5_m_per_s": 3.22, "resistivity_times_mean_free_path_1e-16_ohm_m2": 27.3, "lowest_plasma_frequency_eV": 1.95, "highest_plasma_frequency_eV": 2.93, "resistivity_times_mean_free_path_along_best_axis_1e-16_ohm_m2": 22.7, "resistivity_times_mean_free_path_along_worst_axis_1e-16_ohm_m2": 46.4}, "ground_state": {"method": "r²SCAN", "program": "dft", "energy_above_hull_meV_per_atom": 0, "magnetic_order": "none"}, "notes_on_the_results": {"notes": ["The plasma frequency is 2.93 eV in the ab plane and 1.95 along c, with a root mean square of 2.65. On their own k-mesh, these sums have 0.47 states per eV and atom at the Fermi level.", "The resistivity times λ is 22.7 × 10⁻¹⁶ Ω m² in the ab plane and 46.4 along c, with a harmonic mean of 27.3."]}, "run_times": {"this_property": ["r²SCAN single point with band energies (9 atoms, 256 k-points, bands at 60 k-points): 26 s on 4 vCPUs (AMD EPYC).", "r²SCAN single point with band energies, 2 runs (9 atoms, 256 k-points): 15 s (bands at 157 k-points) and 38 s (bands at 320 k-points) on 16 vCPUs.", "BoltzTraP2, band interpolation and Boltzmann transport, 2 runs (9 atoms, 3 bands): 2 s (157 irreducible k-points) and 3 s (60 irreducible k-points) on 4 vCPUs (AMD EPYC).", "Together these used 16 vCPU-minutes."]}}